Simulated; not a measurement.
{"formula": "Li4ZrS4", "space_group": "C2/m", "property": "Bader charges", "method": {"name": "r²SCAN, with Bader's analysis of the density", "program": "our DFT code", "known_error": "In our tests on over 100 crystals, our DFT code's and VASP's mean charges of an element differed by 0.01 e in the median, and by about 0.3 e at most, in perchlorates, where our DFT code's match a calculation with all the electrons."}, "notes": ["Sites are numbered by element in the order of the structure's list, and are given only where an element's atoms differ by 0.05 e or more.", "A Bader charge is not an oxidation state: in a salt it's usually smaller, and in an alloy it also counts how the atoms share the space.", "Our own script averages the atoms' charges, and gives any maximum of the density on a bond between two like atoms of a non-metal or metalloid to those atoms.", "The remaining notes are on the crystal's structure and ground state.", "The gap in r²SCAN is typically 20 to 30% too narrow, by our tests."], "values": {"mean_charges_e": {"Li": 0.89, "Zr": 2.22, "S": -1.45}, "charges_of_unlike_sites_e": {"S1": -1.5, "S2": -1.39}, "mean_basin_volumes_Å3": {"Li": 3.8, "Zr": 12.4, "S": 34.5}}, "structure": {"cell": {"a": 12.435, "b": 3.734, "c": 9.197, "beta": 125.78}, "sites": [["Li", "4i", 0.2074, 0, 0.8168], ["Li", "4i", 0.35, 0, 0.6231], ["Zr", "2a", 0, 0, 0], ["S", "4i", 0.2299, 0, 0.2991], ["S", "4i", 0.4231, 0, 0.1169]], "relaxed_in": "r²SCAN", "starting_structure": "a calculated one from the Alexandria database"}, "ground_state": {"method": "r²SCAN", "program": "our DFT code", "energy_above_hull_meV_per_atom": 39, "magnetic_order": "none"}, "notes_on_the_results": {"notes": ["The basins leave out 4% of the cell, where the density is under 0.001 electrons per bohr³."]}, "run_times": {"this_property": ["Our DFT code, r²SCAN single point with Bader charges (9 atoms, 240 k-points): 16 s on 4 vCPUs (Intel Xeon)."]}}